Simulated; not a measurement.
{"material": "amorphous Ta₈₀Nb₁₁Ba₉ oxide", "family": "optical oxide films and glasses", "design": {"base": "Ta", "second": "Ba", "second_percent": 9, "third": "Nb", "third_percent": 11, "fourth": null, "fourth_percent": 0}, "nominal_atomic_percent": {"Ba": 2.67, "Nb": 3.27, "O": 70.28, "Ta": 23.77}, "method": "One cell of this glass, which learned potentials quenched from the melt and DFT then relaxed. One cell's values scatter about the glass's. Springs kept the hot anions from pairing. So fast a quench leaves more disorder than a real glass has, and the composition may really crystallise or unmix. VASP then calculated the cells in r²SCAN+rVV10 at one k-point, without spin. A cell counts as relaxed if no force is over 0.15 eV/Å. A learned potential proposes how the ions follow a strain or a field, and directions in which it slides are pinned. That can leave one cell's modulus a fifth too high. The moduli are Voigt's averages, an upper bound. Neighbours are counted within 1.32 times the cation's usual distance to its three nearest anions, and their means are over the cations. The mean bond length averages each kind of bond's median. The formation energy is from the elements' crystals and molecules, whose runs had their own cutoff and k-meshes, with no correction. The electrons' responses are plain r²SCAN's. The spectrum is of independent electrons on a finer mesh, with the empty bands raised by HSE06's shift. Tauc's line is fitted where α is 30,000 to 200,000 per cm, and no gap is given where it ends well below the cells' lowest transitions. The index is at 633 nm, from ε∞ in a finite field, with that spectrum's dispersion.", "check_against_measurements": {"summary": "Against measurements on dense films and bulk glasses of oxides and oxynitrides, this method's mean error, and its root-mean-square error in a change, were: density 1% low and 5% (45 cases); Young's modulus 18% low and 21% (29 cases); index 1% high and 3% (34 cases); dielectric constant κ 3% low and 37% (76 cases); Tauc gap 13% low and 23% (31 cases, and 1 with no value). Over amorphous materials of all sorts, they were 1% high and 2% for 50 bond lengths, and 1% high and 13% for 53 coordination numbers. No formation energy or thermal conductivity was compared.", "properties": {"density": {"bar": "met", "least_change_taken_as_resolved": "12%"}, "Young's modulus": {"bar": "missed, with an error in a change of 21% (23% among films), against a bar of 11% and 64% for predicting no change", "least_change_taken_as_resolved": "26%"}, "refractive index": {"bar": "missed, with an error in a change of 4.1% among films, against a bar of 3.5% and 19% for predicting no change", "least_change_taken_as_resolved": "7%"}, "dielectric constant κ": {"bar": "missed, with an error in a change of 37% (45% among films), against a bar of 15% and 90% for predicting no change", "least_change_taken_as_resolved": "57%"}, "Tauc gap": {"bar": "missed, with an error in a change of 23%, against a bar of 9% and 39% for predicting no change", "least_change_taken_as_resolved": "26%"}, "mean bond length": {"bar": "missed, with an error in a change of 2.7% among films, against a bar of 2% and 22% for predicting no change", "least_change_taken_as_resolved": "4%"}, "mean coordination number": {"bar": "missed, with an error in a change of 13% (15% among films), against a bar of 10% and 69% for predicting no change", "least_change_taken_as_resolved": "17%"}}}, "atoms_in_the_cell": {"Ba": 2, "Nb": 4, "O": 72, "Ta": 24}, "density_g_per_cm3": 6.716, "youngs_modulus_gpa": 79.712, "mean_coordination": 5.667, "mean_bond_length_angstrom": 2.03, "formation_energy_ev_per_atom": -3.013, "bulk_modulus_gpa": 62.546, "shear_modulus_gpa": 30.954, "failures": [], "structure_from_the_learned_potential": {"cubic_cell_side_angstrom": 11.528, "positions_angstrom": {"Ba": [[9.541, 6.903, 9.082], [6.894, 4.166, 0.481]], "Nb": [[9.823, 2.348, 0.119], [7.529, 4.814, 6.881], [1.885, 6.201, 4.878], [9.82, 1.692, 6.32]], "O": [[10.692, 8.616, 5.376], [0.608, 11.458, 8.701], [4.404, 3.238, 11.259], [1.506, 1.038, 1.984], [3.648, 8.873, 2.355], [2.49, 6.736, 8.456], [10.658, 1.008, 4.835], [1.666, 6.992, 3.122], [4.282, 8.704, 5.673], [7.157, 8.424, 8.978], [3.789, 5.98, 4.528], [3.13, 10.461, 7.237], [1.081, 10.83, 5.698], [7.783, 6.463, 1.791], [7.722, 0.888, 5.8], [3.452, 10.792, 4.176], [6.8, 3.092, 6.934], [0.03, 4.844, 8.848], [9.038, 9.29, 0.89], [9.965, 11.106, 6.681], [6.742, 5.598, 5.341], [2.01, 7.595, 6.086], [4.823, 0.762, 6.048], [2.213, 1.757, 4.631], [0.088, 10.505, 3.189], [0.899, 9.104, 1.256], [6.17, 10.54, 4.184], [3.787, 2.827, 2.754], [9.445, 11.002, 10.223], [9.083, 10.531, 4.113], [2.558, 1.606, 7.016], [1.907, 3.88, 1.248], [11.445, 3.124, 3.311], [4.707, 5.684, 10.568], [9.036, 4.296, 8.04], [4.164, 10.654, 9.743], [8.197, 1.456, 0.111], [9.049, 5.19, 3.735], [2.692, 1.342, 9.715], [8.257, 7.688, 4.24], [6.548, 5.748, 8.128], [11.241, 2.286, 10.355], [7.514, 11.312, 2.006], [4.423, 3.459, 5.373], [9.116, 3.572, 10.42], [2.357, 4.22, 10.111], [5.348, 8.375, 10.753], [10.443, 7.365, 2.864], [0.018, 5.848, 4.854], [10.434, 0.379, 0.961], [9.168, 3.254, 5.459], [10.535, 9.122, 8.493], [9.43, 1.48, 8.292], [2.181, 4.186, 4.174], [1.732, 4.816, 6.508], [10.275, 6.744, 0.048], [4.735, 8.237, 8.289], [2.4, 6.696, 0.225], [6.491, 11.115, 8.107], [1.552, 10.947, 11.298], [5.337, 1.957, 8.735], [5.713, 7.707, 3.439], [3.377, 3.81, 7.936], [9.112, 6.209, 6.352], [8.344, 1.939, 3.326], [2.05, 9.122, 8.984], [9.564, 3.532, 1.532], [6.81, 10.624, 10.912], [4.084, 5.331, 1.862], [6.226, 4.58, 3.09], [7.442, 6.283, 10.657], [11.25, 2.69, 7.132]], "Ta": [[3.116, 8.514, 7.484], [2.705, 3.167, 5.971], [3.849, 2.709, 9.528], [9.592, 3.405, 3.544], [9.369, 7.471, 1.387], [2.229, 7.92, 1.655], [3.309, 4.972, 0.209], [0.518, 11.087, 1.438], [6.233, 1.171, 7.098], [1.868, 5.063, 8.453], [4.725, 9.317, 4.032], [8.36, 10.99, 0.295], [4.436, 4.388, 3.606], [10.909, 10.466, 4.968], [7.714, 0.14, 3.85], [2.807, 0.114, 5.741], [1.798, 2.787, 2.76], [5.881, 9.783, 9.477], [2.274, 10.914, 9.594], [9.96, 6.918, 4.841], [10.372, 3.221, 8.832], [7.041, 6.43, 3.62], [6.019, 6.896, 9.743], [10.377, 10.881, 8.577]]}}, "structure_relaxed_by_dft": {"cubic_cell_side_angstrom": 11.494, "positions_angstrom": {"Ba": [[9.546, 6.89, 9.026], [6.903, 4.108, 0.457]], "Nb": [[9.848, 2.343, 0.135], [7.507, 4.802, 6.826], [1.845, 6.2, 4.88], [9.789, 1.69, 6.274]], "O": [[10.67, 8.568, 5.347], [0.614, 11.445, 8.648], [4.382, 3.206, 11.315], [1.527, 1.002, 1.986], [3.633, 8.905, 2.288], [2.607, 6.698, 8.437], [10.652, 1.019, 4.792], [1.667, 7.035, 3.154], [4.118, 8.814, 5.632], [7.147, 8.363, 8.933], [3.75, 5.975, 4.636], [3.051, 10.488, 7.338], [1.118, 10.749, 5.631], [7.717, 6.498, 1.749], [7.722, 0.877, 5.779], [3.472, 10.9, 4.071], [6.809, 3.065, 6.911], [0.045, 4.831, 8.832], [9.059, 9.281, 0.894], [9.954, 11.08, 6.633], [6.684, 5.558, 5.284], [1.92, 7.567, 6.129], [4.826, 0.716, 6.083], [2.203, 1.747, 4.626], [0.084, 10.428, 3.151], [0.89, 9.039, 1.214], [6.156, 10.495, 4.178], [3.795, 2.843, 2.783], [9.415, 10.982, 10.173], [9.064, 10.499, 4.092], [2.52, 1.574, 6.989], [1.896, 3.828, 1.254], [11.426, 3.112, 3.297], [4.732, 5.619, 10.593], [9.006, 4.305, 8.014], [4.169, 10.595, 9.74], [8.197, 1.47, 0.123], [8.974, 5.193, 3.698], [2.713, 1.331, 9.694], [8.209, 7.696, 4.223], [6.481, 5.704, 8.063], [11.239, 2.297, 10.309], [7.484, 11.284, 2.001], [4.413, 3.438, 5.387], [9.095, 3.525, 10.375], [2.386, 4.198, 10.11], [5.348, 8.312, 10.731], [10.418, 7.324, 2.856], [11.476, 5.775, 4.837], [10.412, 0.394, 0.95], [9.132, 3.282, 5.445], [10.557, 9.097, 8.436], [9.382, 1.487, 8.238], [2.176, 4.179, 4.184], [1.722, 4.814, 6.518], [10.236, 6.695, 0.033], [4.734, 8.253, 8.232], [2.373, 6.642, 0.184], [6.53, 11.067, 8.112], [1.545, 10.905, 11.232], [5.363, 1.959, 8.741], [5.631, 7.703, 3.464], [3.35, 3.759, 7.929], [9.035, 6.202, 6.315], [8.32, 1.954, 3.318], [2.014, 9.044, 9.0], [9.557, 3.56, 1.522], [6.794, 10.575, 10.901], [3.944, 5.418, 1.966], [6.182, 4.595, 3.022], [7.447, 6.216, 10.584], [11.223, 2.686, 7.093]], "Ta": [[3.078, 8.5, 7.472], [2.686, 3.163, 5.974], [3.862, 2.701, 9.553], [9.565, 3.415, 3.525], [9.342, 7.451, 1.368], [2.24, 7.874, 1.621], [3.286, 4.927, 0.274], [0.532, 11.027, 1.399], [6.25, 1.156, 7.119], [1.894, 5.055, 8.453], [4.656, 9.357, 3.976], [8.349, 10.978, 0.302], [4.416, 4.415, 3.639], [10.887, 10.419, 4.927], [7.686, 0.145, 3.844], [2.833, 0.101, 5.732], [1.801, 2.737, 2.786], [5.882, 9.722, 9.458], [2.288, 10.864, 9.512], [9.917, 6.89, 4.794], [10.347, 3.221, 8.797], [6.991, 6.445, 3.583], [6.002, 6.828, 9.703], [10.354, 10.855, 8.533]]}}, "run_times": ["melt and quench on the learned potential PET-MAD-S 1.6 (with VASP's single points, to correct its pressure), 6 runs (97 to 104 atoms): 6,712 to 7,752 s each on 4 vCPUs (AMD EPYC).", "r²SCAN+rVV10 relaxation in VASP, 6 runs (97 to 104 atoms): 1,043 to 2,399 s each on 16 vCPUs (AMD EPYC, Intel Xeon).", "r²SCAN response to a field in VASP, 4 runs (97 to 104 atoms): 2,099 to 3,284 s each on 16 vCPUs (AMD EPYC).", "r²SCAN response to a field in VASP (again, by damped steps, as the Born charges had missed their sum rule) (97 atoms): 3,897 s on 16 vCPUs (AMD EPYC).", "r²SCAN+rVV10 force constants in VASP, 4 runs (97 to 104 atoms): 842 to 926 s each on 16 vCPUs (AMD EPYC, Intel Xeon).", "r²SCAN+rVV10 elastic constants in VASP, 6 runs (97 to 104 atoms): 1,165 to 2,050 s each on 16 vCPUs (AMD EPYC, Intel Xeon).", "HSE06 levels in VASP, 4 runs (97 to 104 atoms): 397 to 438 s each on 16 vCPUs (AMD EPYC).", "r²SCAN optical spectrum in VASP, 4 runs (97 to 104 atoms): 789 to 1,595 s each on 16 vCPUs (AMD EPYC, Intel Xeon)."]}